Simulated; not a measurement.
{"formula": "SrIr2GeSi", "space_group": "P4/nmm", "property": "Bader charges", "method": {"name": "r²SCAN, with Bader's analysis of the density", "program": "our DFT code", "known_error": "In our tests on over 100 crystals, our DFT code's and VASP's mean charges of an element differed by 0.01 e in the median, and by about 0.3 e at most, in perchlorates, where our DFT code's match a calculation with all the electrons."}, "notes": ["A Bader charge is not an oxidation state: in a salt it's usually smaller, and in an alloy it also counts how the atoms share the space.", "Our own script averages the atoms' charges, and gives any maximum of the density on a bond between two like atoms of a non-metal or metalloid to those atoms.", "Electrons between the atoms, as in an electride, count as an atom's unless the density has a maximum there.", "The values leave out spin–orbit coupling."], "structure": {"origin_choice": 2, "cell": {"a": 4.247, "c": 10.03}, "sites": [["Sr", "2c", 0.25, 0.25, 0.2503], ["Ir", "2a", 0.75, 0.25, 0], ["Ir", "2c", 0.25, 0.25, 0.6334], ["Ge", "2b", 0.75, 0.25, 0.5], ["Si", "2c", 0.25, 0.25, 0.8783]], "relaxed_in": "r²SCAN", "starting_structure": "a calculated one from the Open Quantum Materials Database"}, "values": {"mean_charges_e": {"Sr": 1.4, "Ir": -1.34, "Ge": 0.34, "Si": 0.94}, "mean_basin_volumes_Å3": {"Sr": 16.3, "Ir": 23.5, "Ge": 15.1, "Si": 12.0}}, "ground_state": {"method": "r²SCAN", "program": "our DFT code", "energy_above_hull_meV_per_atom": 64, "magnetic_order": "none"}, "notes_on_the_results": {"notes": ["The remaining notes are on the crystal's structure and ground state.", "The crystal lies 64 meV per atom above another structure of this formula, one from OQMD in space group I4mm."]}, "run_times": {"this_property": ["Our DFT code, r²SCAN single point with Bader charges (10 atoms, 486 k-points): 33 s on 4 vCPUs (AMD EPYC)."]}}